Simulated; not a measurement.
{"formula": "Na2ScCrF8", "space_group": "Cmmm", "property": "refractive index and optical absorption", "method": {"name": "r²SCAN+U by independent particles, moved to HSE06's gap, without excitons, local fields, phonons or spin–orbit coupling", "program": "dft", "known_error": "We have no test on magnets, and in our tests on 54 other crystals with direct gaps over 1.2 eV, it missed the refractive index measured below the gap by 3% on average."}, "notes": ["In a magnet one shift for all transitions is crude, and those within an ion's own shell, which colour many such crystals, are missing.", "The onsets share the error of HSE06's gap. In our tests on 44 magnetic insulators of 3d metals, HSE06 missed the measured gap, mostly an edge of absorption, by 0.7 eV on average, and was usually too wide.", "Coordinates of k are in the reciprocal axes of the conventional cell.", "The remaining notes are on the crystal's structure and ground state.", "In our tests on five chlorides and bromides, the gap in r²SCAN with a U was up to 1.5 eV too narrow. We have tested no fluoride, whose gap may be several eV too narrow.", "r²SCAN+U can choose the wrong magnetic order, or give one to a crystal that really has none."], "caution": "Some of these results are doubtful; see the notes after them.", "values": {"refractive_index_at_long_wavelengths": 1.45, "electronic_permittivity": 2.09, "refractive_index_at_589_nm": 1.46, "refractive_index_at_589_nm_by_polarisation": {"along a": 1.49, "along b": 1.41, "along c": 1.47}, "birefringence_at_long_wavelengths": 0.075, "birefringence_at_589_nm": 0.078, "abbe_number": 73, "onset_of_direct_absorption_at_1_per_μm_eV": 7.06, "onset_above_band_gap_eV": 1.67, "onset_of_direct_absorption_at_10_per_μm_eV": 8.61, "direct_absorption_at_589_nm_per_μm": 0, "efficiency_of_an_ideal_solar_cell_0.5_μm_thick_by_direct_absorption_percent": 0.0}, "structure": {"cell": {"a": 6.931, "b": 7.161, "c": 6.332}, "sites": [["Na", "4k", 0, 0, 0.2572], ["Sc", "2b", 0.5, 0, 0], ["Cr", "2c", 0.5, 0, 0.5], ["F", "4g", 0.2179, 0, 0], ["F", "4h", 0.23, 0, 0.5], ["F", "8n", 0, 0.3247, 0.2624]], "relaxed_in": "r²SCAN+U (U = 1 eV on Cr)", "starting_structure": "a calculated one from the Alexandria database"}, "ground_state": {"method": "r²SCAN+U", "program": "dft", "energy_above_hull_meV_per_atom": 41, "magnetic_order": "ferromagnetic", "kind_of_order_is_decided_in_this_method": false}, "notes_on_the_results": {"notes": ["Every transition is moved up by 1.80 eV, which makes the least direct gap 5.42 eV, as in HSE06. The band gap in HSE06 is 5.39 eV, and without phonons nothing is absorbed between the two.", "The transition across r²SCAN+U's least direct gap, at a point near k = (0, 0.76, 0.5), is forbidden or nearly so: its Kane energy 2|p|²/m is under 0.01 eV. No transition at that point up to 3.0 eV higher has a mean Kane energy of 1 eV.", "Direct absorption that is under 1 per μm, but can still matter in a thick piece, begins at the least direct gap of 5.42 eV.", "Some polarisation reaches 1 per μm at 7.03 eV, but from 7.36 to 7.62 eV none does, and only at 8.24 eV do they all. By axis, it is first reached at 8.24 eV along a, 7.19 eV along b and 7.03 eV along c. In between, the strongest absorption falls back to 0.01 per μm, at 7.41 eV.", "Up to 12 eV, the mean ε₂, smoothed by 0.1 eV, has peaks of 0.20 at 7.8 eV, 2.0 at 9.0 eV and 2.6 at 10.1 eV.", "A weaker band lies below the main absorption, and the onset at 1 per μm may be either's.", "The remaining notes are on the crystal's structure and ground state.", "The magnetic order is undecided, since the lowest states are too close to rank with confidence."]}, "run_times": {"this_property": ["HSE06 single point with band energies (12 atoms, 32 k-points, bands at 2 k-points, spin-polarised): 20 s on 16 vCPUs (Intel Xeon).", "r²SCAN+U single point with independent-particle optics (12 atoms, 256 k-points, 96 bands, k·p interpolation between the k-points, spin-polarised): 2.5 min on 4 vCPUs (Intel Xeon).", "r²SCAN+U single point with independent-particle optics (12 atoms, 256 k-points, 1 k-point for the optics, 31 empty bands, spin-polarised): 56 s on 4 vCPUs (Intel Xeon).", "Together these used 19 vCPU-minutes."]}}